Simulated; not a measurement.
{"property": "adsorption energy", "adsorbate": "H2S", "adsorbate_name": "hydrogen sulfide", "adsorbate_formula": "H2S", "surface": "bare NiO(100)", "series": ["Adsorption of the hydrides of Si, P, S and Cl on bare NiO(100), changing the element", "Adsorption of H2S on bare oxides, changing the oxide"], "definition": "The energy of the slab with one adsorbate, less those of the relaxed clean slab and the free adsorbate, so that a negative one means binding. It has no zero-point, thermal or spin–orbit term.", "method": "Plane-wave PAW DFT, with a dipole correction and Gaussian smearing of 0.01 eV, extrapolated to none. r²SCAN+rVV10 relaxed the slabs at a cutoff of 570 eV with the Γ point. rev-vdW-DF2, RPBE-D3 and HSE06-D3 are self-consistent single points on those structures, at 510 eV. D3 is the dftd3 library's, with zero damping for RPBE and Becke–Johnson damping for HSE06. The free adsorbate is in a box, at Γ. The DFT code's cutoffs are the middle of a smooth edge, and its single points have its search for lower electronic states. Its runs with the adsorbate are spin-polarised, with a free moment.", "slab": "The slab was cut from the bulk crystal, with 3 planes, of which the lowest is held. Its (111) planes of Ni have opposed moments, and the lattice is cubic, at that state's relaxed volume. Its back is bare and relaxed. Its cell has 48 Ni and 48 O, and one adsorbate on one side, which is 0.73 per nm².", "search": "The learned potential PET-MAD with D3 and another learned potential proposed poses from 208 starts and 24 further moves. DFT took a few steps in 10 trials, and went on to relax 4. The search was for the whole molecule, and didn't look for its reactions, whose products may lie much lower. Starts were put in contact, so a barrier may lie between the gas and a structure here.", "known_errors": "Against 25 measured energies of small molecules on bare MgO, TiO₂ and ZnO, r²SCAN+rVV10 passed our check. It missed them by 0.12 eV on average (20% of their mean), always binding too strongly, and changes between like cases by 0.08 eV (23%). The other methods' errors in the energies were 9% in rev-vdW-DF2, 17% in RPBE-D3, 24% in HSE06-D3 and 19% in ωB97M-V. None of those adsorbates had S, so this case counts as unchecked. In 76 adsorptions of molecules on silicon and, less often, its oxide and nitride, mostly weak ones, the mean differences from our values corrected to CCSD(T) were 8% (0.05 eV) for r²SCAN+rVV10, 10% for rev-vdW-DF2, 12% for ωB97M-V, 15% for RPBE-D3 and 17% for HSE06-D3. In 70 random cases, two searches that were at least as thorough as this one differed by over 0.05 eV in five (by up to 1.2 eV, or about 50%), and in a sixth only one of them found a minimum with the molecule whole. So a lower structure is missed in a few per cent or more. In 25 cases, 1.3 to 2 times the area moved the energy by 0.02 eV on average (1%), and 0.19 at most. In 27 cases on nine crystalline faces, a slab half as thick again moved it by 0.01 eV on average (1%) and 0.08 at most, but on rutile TiO₂(110) the thickness moved it by up to 0.3 eV (12%).", "notes": ["No Hubbard U is applied to Ni."], "adsorption_energy_eV": {"r²SCAN+rVV10": -0.68, "rev-vdW-DF2": -0.68, "RPBE-D3": -0.63, "HSE06-D3": -0.61}, "agreement": "The 4 functionals agree on the sign. They span 0.07 eV, or 10% of r²SCAN+rVV10's value.", "log10_of_the_desorption_rate_per_s": {"about": "Only an estimate, which takes the binding energy for the barrier. Its prefactor of 1e15 per second is assumed, and could be off by two or three powers of ten. Each 0.1 eV of error in the energy is about another, and r²SCAN+rVV10 mostly binds too strongly, so the true rate is probably higher, and may lie outside the range. A reaction may come first.", "150 °C": {"r²SCAN+rVV10": 7, "range_over_the_functionals": [7, 8]}, "300 °C": {"r²SCAN+rVV10": 9, "range_over_the_functionals": [9, 10]}}, "in_r²SCAN+rVV10": {"geometry": {"about": "A bond here is a distance within 0.4 Å of the sum of two covalent radii, or 0.3 Å with H.", "binding": "Its S is bonded to 1 Ni of the surface.", "bonds_to_the_surface": {"adsorbate S (which had bonds to 2 H) to surface Ni (which had bonds to 5 O)": {"ang": [2.39], "bond_index_ICOBI": [0.29]}}, "height_of_its_lowest_S_over_the_outermost_Ni_and_O_ang": 2.49, "its_most_changed_bonds_free_and_adsorbed_ang": {"S–H": [[1.341, 1.346], [1.341, 1.346]]}, "angles_free_and_adsorbed_deg": {"at its bonded S": [[91.9], [92.0]]}, "largest_move_in_the_slab_but_for_H_ang": {"Ni": 0.11}, "shortest_distance_to_its_periodic_images_ang": 9.8}, "parts_of_the_energy_eV": {"straining_the_slab": 0.08, "straining_the_adsorbate": 0.0, "joining_the_two_in_those_shapes": -0.76}, "rVV10's_term_within_the_whole_eV": -0.18, "bader_charges_e": {"net_on_the_adsorbate's_atoms": 0.1, "at_its_closest_bonds_before_and_after": {"adsorbate S (which had bonds to 2 H)": [0.06, 0.07], "surface Ni (which had bonds to 5 O)": [1.25, 1.22]}}, "dipole_of_the_free_adsorbate_debye": 1.01, "shift_of_the_vacuum_level_on_adsorption_eV": -0.29, "moments_muB": {"free_adsorbate": 0.0, "clean_slab": 0.0, "slab_with_the_adsorbate": 0.0, "of_which_on_the_adsorbate_by_hirshfeld": 0.06, "sum_of_the_slab's_atoms'_sizes_clean_and_covered": [77.9, 77.9]}, "vibrations": {"about": "Harmonic and unscaled. The slab is fixed but for atoms bonded to the adsorbate (unless 6.5 or more times as heavy as their partner), so some modes are partly the slab's. The zero-point change is with all of it fixed. The adsorbed list has only modes with over 12% of their kinetic energy on the adsorbate. Modes against the surface are rough, and those under 100 cm⁻¹ aren't listed.", "free_per_cm": [2717, 2702, 1202], "adsorbed_per_cm": [2664, 2652, 1194, 406, 379, 222, 142, 108], "change_of_zero_point_energy_on_adsorption_eV": 0.06}, "structure": {"about": "In Å, from the slab's nearest atom, with z along the outward normal.", "cell_ang": [[11.737, 0.0, 0.0], [0.0, 11.737, 0.0], [0.0, 0.0, 21.0]], "adsorbate": ["S 0.03 0.00 2.39", "H -0.88 -0.98 2.54", "H -0.89 0.96 2.55"], "nearest_atoms_of_the_slab": ["Ni 0.00 0.00 0.00", "O -1.49 -1.49 -0.10", "O -1.49 1.49 -0.10", "O 1.48 -1.49 -0.10", "O 1.48 1.49 -0.10", "Ni -0.01 -2.94 -0.12", "Ni -0.01 2.94 -0.12", "Ni -2.95 0.00 -0.12", "Ni 2.93 0.00 -0.12", "Ni -2.95 -2.94 -0.12"]}}, "orbital_levels_from_the_vacuum_eV": {"about": "A thin slab's edges differ from a thick crystal's, and may be those of either face. An empty level within 1.2 eV of the vacuum is left out.", "r²SCAN+rVV10": {"clean_slab_over_the_whole_zone": {"highest_filled": -4.78, "lowest_empty": -2.9}, "free_adsorbate": {"highest_filled": -6.54}, "with_the_adsorbate_on_the_mesh": {"highest_filled": -4.49, "lowest_empty": -2.62, "shares_of_those_on_the_adsorbate": [0.0, 0.01]}}, "HSE06": {"clean_slab_over_the_whole_zone": {"highest_filled": -5.59, "lowest_empty": -2.0}, "free_adsorbate": {"highest_filled": -7.17}, "with_the_adsorbate_on_the_mesh": {"highest_filled": -5.32, "lowest_empty": -1.8, "shares_of_those_on_the_adsorbate": [0.0, 0.1]}}}, "runs_below": "They are those on the slab with its adsorbate, and any that ran out of memory. The references' had like inputs, and are left out with their warnings. The first steps were stopped after six on purpose, which the DFT code can call a failure.", "run_times": ["relaxations with a learned potential, and not DFT (99 atoms): 23 s on one shared H100.", "search for poses with the learned potential PET-MAD-S 1.6.0 and D3 (99 atoms): 624 s on 16 vCPUs (AMD EPYC).", "r²SCAN+rVV10 first steps from several poses in the DFT code, 3 runs (99 atoms): 275 to 799 s each on 8 vCPUs (AMD EPYC).", "r²SCAN+rVV10 relaxation, 3 runs (99 atoms): 194 to 224 s each on 8 vCPUs (AMD EPYC).", "r²SCAN+rVV10 forces at displaced structures, for vibrations, in the DFT code (99 atoms): 1,705 s on 8 vCPUs (AMD EPYC).", "r²SCAN+rVV10 single point (99 atoms): 445 s on 8 vCPUs (AMD EPYC).", "rev-vdW-DF2 and RPBE single points (99 atoms): 269 s on 8 vCPUs (AMD EPYC).", "HSE06 single point (99 atoms): 30 s on one H200."]}